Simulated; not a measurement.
{"formula": "K2NaCaI5", "space_group": "Cmc2_1", "property": "relaxed structure and formation energy", "method": {"name": "r²SCAN+rVV10", "program": "our DFT code"}, "notes": ["A learned potential took the relaxation's first steps, and DFT finished it. No distortion of lower symmetry was looked for, except any that an order of spins or orbitals brings, so the crystal may be unstable against one.", "The values with spin–orbit coupling rest on a further run, with no atom moved. All the others leave it out. In our tests on six compounds, our DFT code and VASP differed by 0.01 eV per atom on average in the coupling's effect on the formation energy.", "The hull is built from a list of measured and predicted phases of these elements, in the same method. Most of those were relaxed by a learned potential and then loosely by DFT, which in a few left the potential's cell as it was.", "A label such as K1 counts that element's sites, in the structure's order.", "The formation energy is relative to bcc K, bcc Na, fcc Ca and solid I₂.", "Our list of phases has no other structure of this formula, so none was compared.", "The gap of a halide in r²SCAN+rVV10 is typically 25 to 35% too narrow, by our tests.", "With spin–orbit coupling a gap in r²SCAN+rVV10 is usually too narrow, so it needn't be nearer the real one than the gap without."], "structure": {"cell": {"a": 4.652, "b": 19.924, "c": 15.623}, "sites": [["K", "4a", 0, 0.0906, 0], ["K", "4a", 0, 0.1319, 0.3603], ["Na", "4a", 0, 0.4576, 0.2114], ["Ca", "4a", 0, 0.2225, 0.635], ["I", "4a", 0, 0.0708, 0.5958], ["I", "4a", 0, 0.2656, 0.9949], ["I", "4a", 0, 0.2984, 0.269], ["I", "4a", 0, 0.3761, 0.668], ["I", "4a", 0, 0.4976, 0.8911]], "relaxed_in": "r²SCAN+rVV10", "before_relaxation": {"source": "a calculated one from the Alexandria database", "space_group": "Cmc2_1", "cell": {"a": 4.731, "b": 20.32, "c": 16.25}, "sites": [["K", "4a", 0, 0.0853, 0], ["K", "4a", 0, 0.1317, 0.353], ["Na", "4a", 0, 0.4514, 0.2071], ["Ca", "4a", 0, 0.2271, 0.6247], ["I", "4a", 0, 0.0753, 0.5919], ["I", "4a", 0, 0.2607, 0.9898], ["I", "4a", 0, 0.2935, 0.2534], ["I", "4a", 0, 0.3783, 0.661], ["I", "4a", 0, 0.4989, 0.882]]}}, "values": {"formation_energy_eV_per_atom": -1.671, "energy_above_hull_meV_per_atom": 31, "cohesive_energy_eV_per_atom": 3.06, "band_gap_eV": 4.21, "gap_is_direct": false, "least_direct_gap_eV": 4.23, "density_g_per_cm3": 3.56, "volume_Å3_per_atom": 40.22, "magnetic_order": "none", "formation_energy_with_spin_orbit_eV_per_atom": -1.655, "band_gap_with_spin_orbit_eV": 3.91, "least_direct_gap_with_spin_orbit_eV": 3.94, "dimensions_of_bonding": 3, "is_polar": true, "nearest_neighbours_Å": {"Na–I": 2.95, "Ca–I": 3.08, "K–I": 3.43}, "neighbours": {"K1": "6 I at 3.43 to 3.57 Å", "K2": "8 I at 3.51 to 3.88 Å", "Na": "5 I at 2.95 to 3.38 Å [distorted NaI₅ trigonal bipyramid]", "Ca": "6 I at 3.08 to 3.20 Å [CaI₆ octahedron, angles 86 to 95°]", "I1": "2 Na at 3.00 Å, 1 Ca at 3.08 Å and 2 K at 3.55 and 3.88 Å", "I2": "2 Ca at 3.20 Å and 3 K (1 at 3.49 and 2 at 3.74 Å)", "I3": "2 Ca at 3.16 Å, 1 Na at 3.30 Å and 1 K at 3.61 Å", "I4": "1 Ca at 3.10 Å, 1 Na at 3.38 Å and 4 K (2 at 3.57 and 2 at 3.80 Å)", "I5": "1 Na at 2.95 Å and 4 K (2 at 3.43 and 2 at 3.51 Å)"}, "lowest_mixture_of_other_formulas": [{"formula": "KCaI3", "space_group": "Cmcm", "share_of_atoms": 0.556, "formation_energy_eV_per_atom": -1.798, "structure_is_from": "the Materials Project"}, {"formula": "KI", "space_group": "Fm-3m", "share_of_atoms": 0.222, "formation_energy_eV_per_atom": -1.693, "structure_is_from": "the Materials Project"}, {"formula": "NaI", "space_group": "Fm-3m", "share_of_atoms": 0.222, "formation_energy_eV_per_atom": -1.472, "structure_is_from": "the Materials Project"}], "energy_above_that_mixture_meV_per_atom": 31}, "notes_on_the_results": {"notes": ["Through its 5 I, Na shares edges with 2 Ca, and corners with 2 Na (Na–I–Na 102°) and 1 Ca. Through its 6 I, Ca shares edges with 2 Na and 2 Ca, and a corner with 1 Na. That count leaves out K.", "No moments survive from a start with parallel spins.", "The band gap is indirect, from Γ to the zone-boundary point k = (0, 1, 0). The least direct gap lies at Γ. Here k is in the reciprocal axes of the conventional cell."], "on_the_method": {"known_error": "On compounds with a large volume per atom in our tests, it missed measured formation enthalpies by 0.06 eV per atom and volumes by 1.7% on average. Its competing phases and elements may have used any of our builds. Put on one zero, their energies agreed within 0.13 meV per atom in nine of ten, but about one magnetic run in fifty ended in another state."}}, "run_times": {"relaxation_and_ground_state": ["The learned potential PET-MAD, first guess at the structure, which DFT may not use (18 atoms): 11 s on 4 vCPUs (AMD EPYC).", "Our DFT code, r²SCAN+rVV10 single point (18 atoms, 20 k-points, spin-polarised): 29 s on 16 vCPUs (Intel Xeon).", "Our DFT code, r²SCAN+rVV10 single point (18 atoms, 10 k-points): 25 s on 4 vCPUs (Intel Xeon).", "Our DFT code, r²SCAN+rVV10 relaxation, 2 runs (18 atoms): 19 s (20 k-points, 6 steps) and 25 s (81 k-points, 2 steps) on 16 vCPUs (Intel Xeon).", "Our DFT code, r²SCAN+rVV10 single point with band energies, 2 runs (18 atoms, 20 k-points): 19 s (bands at 8 k-points) and 30 s (bands at 29 k-points) on 16 vCPUs (Intel Xeon).", "Our DFT code, r²SCAN+rVV10+SOC single point with band energies, 2 runs (18 atoms, 10 k-points): 38 s (bands at 9 k-points) and 64 s (with a search for the band edges over many further k-points) on 16 vCPUs (Intel Xeon).", "Together these used 62 vCPU-minutes."]}}